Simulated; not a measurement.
{"formula": "PdRu2O6", "space_group": "P321", "property": "plasma frequency and Fermi velocity", "method": {"name": "r²SCAN", "program": "The DFT code and BoltzTraP2 26.3.1", "known_error": "In our tests on 28 metals, its plasma frequencies missed the measured ones by 13% in the median and were mostly too high, most of all in the magnets Fe and FeSn, at 1.7 and 2.6 times the measured."}, "notes": ["BoltzTraP2 interpolated the bands from 255 irreducible k-points. The sums over the Fermi surface are at 300 K, without spin–orbit coupling. The plasma frequency is Drude's, unscreened. All electrons are taken to have one mean free path λ, which isn't calculated. Correlations that make electrons heavier are left out.", "These are the figures of the magnetic order that is given, and can change much with that order.", "The remaining notes are on the crystal's structure and ground state.", "Without a U, r²SCAN can turn an insulating oxide or halide with moments into a metal.", "r²SCAN can give a metal moments that are too large, or that the real one lacks, and can choose the wrong order."], "caution": "The crystal's structure or ground state is in some doubt; see the notes after the results.", "structure": {"cell": {"a": 8.636, "c": 4.338}, "sites": [["Pd", "1a", 0, 0, 0], ["Pd", "2d", "1/3", "2/3", 0.4955], ["Ru", "3e", 0.3514, 0, 0], ["Ru", "3f", 0.6867, 0, 0.5], ["O", "6g", 0.1058, 0.5697, 0.2474], ["O", "6g", 0.1067, 0.2287, 0.2412], ["O", "6g", 0.2124, 0.4373, 0.7412]], "relaxed_in": "r²SCAN", "starting_structure": "a calculated one from the Alexandria database"}, "values": {"plasma_frequency_eV": 1.12, "rms_fermi_velocity_1e5_m_per_s": 1.32, "resistivity_times_mean_free_path_1e-16_ohm_m2": 56.1, "lowest_plasma_frequency_eV": 0.75, "highest_plasma_frequency_eV": 1.63, "resistivity_times_mean_free_path_along_best_axis_1e-16_ohm_m2": 27.6, "resistivity_times_mean_free_path_along_worst_axis_1e-16_ohm_m2": 116, "spin_polarisation_of_current_percent": 75}, "ground_state": {"method": "r²SCAN", "program": "dft", "energy_above_hull_meV_per_atom": 38, "magnetic_order": "ferrimagnetic"}, "notes_on_the_results": {"notes": ["The plasma frequency is 0.75 eV in the ab plane and 1.63 along c, with a root mean square of 1.12.", "The resistivity times λ is 116 × 10⁻¹⁶ Ω m² in the ab plane and 27.6 along c, with a harmonic mean of 56.1.", "The mean plasma frequency is 0.40 eV for the spin of the positive moments and 1.05 eV for the spin of the negative moments, which add in squares. In these sums the two spins have 0.08 and 0.21 states per eV and atom, with root-mean-square velocities of 0.91 and 1.44 × 10⁵ m/s. With one relaxation time, the current's spin polarisation is 75%, in favour of the spin of the negative moments.", "The remaining notes are on the crystal's structure and ground state.", "Its opposed Ru moments are equal, as in an antiferromagnet, and it counts as ferrimagnetic only because no symmetry relates their sites.", "The ground state leaves out spin–orbit coupling, which is strong on Ru, and can change or remove the moments, and with them the order and any gap."]}, "run_times": {"this_property": ["r²SCAN single point with band energies, 5 runs (27 atoms, 360 k-points, spin-polarised): from 83 s (bands at 115 k-points) to 5.8 min (bands at 320 k-points) on 16 vCPUs (Intel Xeon), summing to 18 min.", "BoltzTraP2, band interpolation and Boltzmann transport, 3 runs (27 atoms, 15 bands): from 4 s (44 irreducible k-points) to 6 s (255 irreducible k-points) on 4 vCPUs (AMD EPYC), summing to 14 s.", "Together these used 4.7 vCPU-hours."]}}